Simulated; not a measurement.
{"formula": "PtPb", "space_group": "P6_3/mmc", "property": "relaxed structure and ground state", "method": {"name": "rev-vdW-DF2", "program": "VASP 6.6.1", "in_general": "The crystal is relaxed with density functional theory in VASP, a plane-wave PAW code, using rev-vdW-DF2, a nonlocal van der Waals functional, with spin. DFT starts from a learned potential's guess (PET-MAD or PET-OMat) where that lies near the starting structure, and from the starting structure too where the guess goes far. A few collinear magnetic orders are tried wherever a moment survives, and the relaxation keeps the starting symmetry unless such an order lowers it. All this is at 0 K, for perfectly ordered crystals, without zero-point energy, spin–orbit coupling or a Hubbard U. VASP gives the energies, forces and stresses, and our own optimiser moves the atoms and the cell, with the stress corrected for the finite cutoff."}, "structure": {"cell": {"a": 4.349, "c": 5.532}, "sites": [["Pt", "2a", 0, 0, 0], ["Pb", "2c", "1/3", "2/3", 0.25]], "relaxed_in": "rev-vdW-DF2", "starting_structure": "a calculated one from the Materials Project", "before_relaxation": {"space_group": "P6_3/mmc", "cell": {"a": 4.327, "c": 5.525}, "sites": [["Pt", "2a", 0, 0, 0], ["Pb", "2c", "1/3", "2/3", 0.25]]}}, "values": {"volume_Å3_per_atom": 22.66, "density_g_per_cm3": 14.74, "formation_energy_eV_per_atom": -0.195, "band_gap_eV": 0.0, "magnetic_order": "none"}, "notes_on_the_results": {"notes": ["Relaxed PtPb: space group P6_3/mmc, 4 atoms in the primitive cell, 22.66 Å³ per atom, 14.74 g/cm³", "Neighbours: Pt has 2 Pt at 2.77 Å and 6 Pb at 2.87 Å. Pb has 6 Pt at 2.87 Å. The shortest Pb–Pb distance is 3.74 Å.", "Formation energy: −0.195 eV per atom, from fcc Pt (space group Fm-3m) and fcc Pb (space group Fm-3m).", "Magnetism: no moments. No lower state came from starting with parallel or opposed spins.", "Band gap (rev-vdW-DF2): none, so it is a metal. The density of states at the Fermi level, averaged over about 0.1 eV, is 0.53 per eV per atom."]}, "run_times": {"this_calculation": ["VASP, rev-vdW-DF2 single point, 8 runs (light settings): from 19 s (4 atoms, 384 k-points) to 4.8 min (8 atoms, 192 k-points, spin-polarised) on 16 vCPUs, summing to 14 min.", "The learned potential PET-OMat, finite-difference Hessian to precondition DFT's relaxation, 2 runs (4 atoms): 9 s each on 4 vCPUs (AMD EPYC).", "VASP, rev-vdW-DF2 relaxation, 2 runs (4 atoms, 3 steps): 1.8 min (294 k-points) and 3.6 min (1,440 k-points) on 16 vCPUs (AMD EPYC).", "VASP, rev-vdW-DF2 single point with band energies (4 atoms, 567 k-points, bands at 114 k-points): 37 s on 16 vCPUs (AMD EPYC).", "Together these used 5.3 vCPU-hours."]}}